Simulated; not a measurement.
{"formula": "Cs2BeF4", "space_group": "Pnma", "property": "large polarons", "method": {"name": "r²SCAN, by Fröhlich's model and Feynman's solution of it, from the band masses, the Born charges and the vibrations at Γ", "program": "dft", "known_error": "In our tests on six simple semiconductors and halides, the electrons' coupling lay within 20% of the value that follows from measurements in five (listed by Devreese, arXiv:cond-mat/0004497) and was half of it in CuCl (whose measured phonon we took from memory), and holes, edges of d or f bands and compounds of Pb, Bi or Po weren't tested."}, "notes": ["Masses are in electron masses, at the polar phonons' energy from each band edge, and α is the Fröhlich coupling. The model leaves out short-range forces, which can trap a carrier whatever its α.", "Here k is in the reciprocal vectors of the cell that is given.", "The remaining notes are on the crystal's structure and ground state.", "The gap of a halide in r²SCAN is typically 25 to 35% too narrow, by our tests."], "caution": "The crystal's structure or ground state is in some doubt; see the notes after the results.", "values": {"electron_frohlich_coupling": 4.81, "electron_polaron_binding_meV": 149, "electron_polaron_mass_m_e": 1.6, "hole_frohlich_coupling": null, "hole_polaron_binding_meV": null, "hole_polaron_mass_m_e": null, "mean_longitudinal_polar_phonon_meV": 29}, "structure": {"cell": {"a": 8.155, "b": 6.129, "c": 10.698}, "sites": [["Cs", "4c", 0.0149, 0.25, 0.1878], ["Cs", "4c", 0.3369, 0.25, 0.905], ["Be", "4c", 0.256, 0.25, 0.5838], ["F", "4c", 0.1947, 0.25, 0.4454], ["F", "4c", 0.4458, 0.25, 0.5918], ["F", "8d", 0.1872, 0.0425, 0.6494]], "relaxed_in": "r²SCAN", "starting_structure": "a calculated one from the Materials Project"}, "ground_state": {"method": "r²SCAN", "program": "dft", "energy_above_hull_meV_per_atom": 0, "magnetic_order": "none"}, "notes_on_the_results": {"notes": ["ε∞ is 2.18 and ε₀ is 6.72, and 1/ε∞ − 1/ε₀, as a mean over directions, is 0.310. The longitudinal polar modes that screen most lie between 21 and 106 meV. One mean stands for them only roughly.", "Electrons, at Γ: the conductivity mass is 0.46, and α uses ⟨√m⟩² = 0.46. Summed over the polar modes, α is 4.81, and with a mean phonon of 29 meV the length √(ħ/2mω) is 17.0 Å. The polaron is bound by 149 meV, and its mass is 1.6.", "Holes, at a point near k = (0, 0.29, 0): their bands are flat in some direction, so they have no mass, and the model doesn't apply.", "The remaining notes are on the crystal's structure and ground state.", "Learned potentials relaxed some other structures of this formula and put them higher, and DFT didn't calculate them, so one may still be lower."]}, "run_times": {"this_property": ["r²SCAN DFPT Γ-point phonons, permittivity and Born charges with their ground state (28 atoms, 24 k-points, further k-points of its own for the field's response): 61 s on 16 vCPUs (AMD EPYC).", "r²SCAN single point with band energies, 2 runs (28 atoms, 24 k-points): 16 s (bands at 56 k-points) and 28 s (bands at 98 k-points) on 16 vCPUs (AMD EPYC).", "Together these used 28 vCPU-minutes."]}}